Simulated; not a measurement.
{"formula": "ZnAl2S4", "space_group": "Pm", "property": "relaxed structure and formation energy", "method": {"name": "r²SCAN", "program": "dft", "known_error": "On compounds other than oxides and halides in our tests, it missed measured formation enthalpies by 0.06 eV per atom and volumes by 1.6% on average. Its competing phases and elements may have used any of our builds. Put on one zero, their energies agreed within 0.13 meV per atom in nine of ten, but about one magnetic run in fifty ended in another state."}, "notes": ["A learned potential took the relaxation's first steps, and DFT finished it. No distortion of lower symmetry was looked for, except any that an order of spins or orbitals brings, so the crystal may be unstable against one.", "The hull is built from a list of measured and predicted phases of these elements, in the same method. Most of those were relaxed by a learned potential and then loosely by DFT, which in a few left the potential's cell as it was.", "A label such as Al1 counts that element's sites, in the structure's order.", "The formation energy is relative to hcp Zn, fcc Al and orthorhombic S₈.", "The gap in r²SCAN is typically 20 to 30% too narrow, by our tests."], "values": {"formation_energy_eV_per_atom": -1.139, "energy_above_hull_meV_per_atom": 65, "cohesive_energy_eV_per_atom": 4.06, "band_gap_eV": 2.46, "gap_is_direct": true, "least_direct_gap_eV": 2.46, "density_g_per_cm3": 2.81, "volume_Å3_per_atom": 20.92, "magnetic_order": "none", "dimensions_of_bonding": 3, "is_polar": true, "nearest_neighbours_Å": {"Al–S": 2.16, "Zn–S": 2.32}, "neighbours": {"Zn": "4 S (2 at 2.32 and 2 at 2.38 Å) [ZnS₄ tetrahedron, angles 101 to 113°]", "Al1 and Al2": "4 S at 2.16 to 2.37 Å [AlS₄ tetrahedron, angles 103 to 118°]", "S1 and S2": "2 Al at 2.28 to 2.29 Å and 1 Zn at 2.32 Å", "S3": "2 Al at 2.16 and 2.18 Å (107° apart)", "S4": "2 Al at 2.35 and 2.37 Å and 2 Zn at 2.38 Å"}, "shortest_distances_of_other_pairs_Å": {"Al–Al": 3.48, "Zn–Al": 3.63, "Zn–Zn": 3.66}, "lowest_mixture_of_other_formulas": [{"formula": "Zn2Al2S5", "space_group": "P2_1", "share_of_atoms": 0.643, "formation_energy_eV_per_atom": -1.14, "structure_is_from": "the Materials Project"}, {"formula": "Al2S3", "space_group": "I4_1/amd", "share_of_atoms": 0.357, "formation_energy_eV_per_atom": -1.244, "structure_is_from": "the Materials Project"}], "energy_above_that_mixture_meV_per_atom": 38}, "measured": ["Measured on ZnAl2S4 (spinel, Fd-3m): band gap 3.42 eV.", "Measured on Al2ZnS4 (Fd-3m): band gap 3.5 eV (single crystal, 300 K, optical absorption edge).", "Measured on ZnAl2S4 (wurtzite, P63mc): density 2.65 g/cm³ (experimental density).", "Measured on ZnAl2S4 (wurtzite, P63mc): density 2.727 g/cm³ (prepared at 1100 C, X-ray diffraction).", "Measured on ZnAl2S4 (wurtzite, P63mc): density 2.65 g/cm³ (direct experimental density, not x-ray).", "Measured on Al2ZnS4 (Fd-3m): volume 17.88 Å³/atom (diffraction)."], "structure": {"cell": {"a": 6.11, "b": 3.658, "c": 6.55, "beta": 90.26}, "sites": [["Zn", "1a", 0, 0, 0], ["Al", "1b", 0.011, 0.5, 0.4834], ["Al", "1b", 0.4666, 0.5, 0.8045], ["S", "1a", 0.3791, 0, 0.9956], ["S", "1a", 0.8598, 0, 0.3278], ["S", "1b", 0.3672, 0.5, 0.487], ["S", "1b", 0.8548, 0.5, 0.8112]], "relaxed_in": "r²SCAN", "before_relaxation": {"source": "a calculated one from the Materials Project", "space_group": "Pm", "cell": {"a": 6.165, "b": 3.681, "c": 6.636, "beta": 90.33}, "sites": [["Zn", "1a", 0, 0, 0], ["Al", "1b", 0.0098, 0.5, 0.4853], ["Al", "1b", 0.4649, 0.5, 0.8066], ["S", "1a", 0.3798, 0, 0.9981], ["S", "1a", 0.8598, 0, 0.3281], ["S", "1b", 0.365, 0.5, 0.4916], ["S", "1b", 0.8526, 0.5, 0.8105]]}}, "notes_on_the_results": {"notes": ["Through its 4 S, Zn shares corners with 2 Zn (Zn–S–Zn 101°) and 8 Al. Through its 4 S, each Al shares corners with 4 Zn and 4 Al (Al–S–Al 106 to 113°).", "The crystal lies 65 meV per atom above another structure of this formula, a measured one (COD 2310489) in space group Fd-3m. That structure has a formation energy of −1.204 eV per atom and 18.0 Å³ per atom, and is listed with 14 atoms in its primitive cell. On its own mesh of k-points, that structure's gap is 2.9 eV in r²SCAN.", "No moments survive from a start with parallel spins.", "The band gap is direct, at Γ."]}, "run_times": {"relaxation_and_ground_state": ["The learned potential PET-MAD, first guess at the structure, which DFT may not use (7 atoms): 12 s on 4 vCPUs (Intel Xeon).", "r²SCAN single point, 2 runs (7 atoms): 16 s (240 k-points) and 17 s (60 k-points, spin-polarised) on 4 vCPUs (Intel Xeon).", "r²SCAN relaxation (7 atoms, 60 k-points, 5 steps): 15 s on 4 vCPUs (Intel Xeon).", "r²SCAN single point with band energies, 2 runs (7 atoms, 60 k-points): 7 s (bands at 5 k-points) and 25 s (bands at 138 k-points) on 4 vCPUs (Intel Xeon).", "Together these used 6.1 vCPU-minutes."]}}